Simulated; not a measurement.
{"formula": "Cs2ZnH4", "space_group": "Pnma", "property": "electric field gradients and quadrupole couplings", "method": {"name": "r²SCAN", "program": "dft", "known_error": "In our tests on 74 crystals, 83 quadrupole couplings of various elements lay typically 10% from the measured ones, and within 25% four times in five, though small ones can be far off."}, "notes": ["The gradients are for atoms at rest. Vzz is the tensor's principal value of largest size. A coupling is the size of eQVzz/h, for the isotope's tabulated quadrupole moment Q (Stone, IAEA, INDC(NDS)-0833, 2021). A site's number counts its element's sites in the structure's order.", "Our tests had no ²H.", "The remaining notes are on the crystal's structure and ground state.", "The gap in r²SCAN is typically 20 to 30% too narrow, by our tests."], "caution": "Some of these results are doubtful; see the notes after them.", "structure": {"cell": {"a": 8.596, "b": 6.292, "c": 11.057}, "sites": [["Cs", "4c", 0.0169, 0.25, 0.1841], ["Cs", "4c", 0.3408, 0.25, 0.9042], ["Zn", "4c", 0.2539, 0.25, 0.5846], ["H", "4c", 0.194, 0.25, 0.4423], ["H", "4c", 0.4452, 0.25, 0.5952], ["H", "8d", 0.184, 0.0356, 0.6512]], "relaxed_in": "r²SCAN", "starting_structure": "a calculated one from the Materials Project"}, "values": {"sites": {"Cs1": {"Vzz_1e21_V_per_m2": -1.12, "asymmetry": 0.84, "isotope": "133Cs", "quadrupole_coupling_size_MHz": 0.093, "highest_NQR_line_MHz": 0.018}, "Cs2": {"Vzz_1e21_V_per_m2": 2.73, "asymmetry": 0.21, "isotope": "133Cs", "quadrupole_coupling_size_MHz": 0.227, "highest_NQR_line_MHz": 0.048}, "Zn": {"Vzz_1e21_V_per_m2": 0.64, "asymmetry": 0.55, "Vzz_axis": "at 58° to the line to its nearest atom, an H", "isotope": "67Zn", "quadrupole_coupling_size_MHz": 1.88, "highest_NQR_line_MHz": 0.535}, "H1": {"Vzz_1e21_V_per_m2": 0.68, "asymmetry": 0.02, "isotope": "2H", "quadrupole_coupling_size_MHz": 0.047, "highest_NQR_line_MHz": 0.035}, "H2": {"Vzz_1e21_V_per_m2": 0.69, "asymmetry": 0.02, "isotope": "2H", "quadrupole_coupling_size_MHz": 0.048, "highest_NQR_line_MHz": 0.036}, "H3": {"Vzz_1e21_V_per_m2": 0.7, "asymmetry": 0.03, "isotope": "2H", "quadrupole_coupling_size_MHz": 0.049, "highest_NQR_line_MHz": 0.037}}}, "ground_state": {"method": "r²SCAN", "program": "dft", "energy_above_hull_meV_per_atom": 0, "magnetic_order": "none"}, "notes_on_the_results": {"notes": ["Where the asymmetry is near 1, Vzz's sign and axis say little."]}, "run_times": {"this_property": ["r²SCAN single point with electric field gradients (28 atoms, 72 k-points): 11 s on 16 vCPUs (AMD EPYC)."]}}